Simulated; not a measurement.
{"formula": "La3Cu3Ga2", "space_group": "Cmcm", "property": "relaxed structure and formation energy", "method": {"name": "r²SCAN", "program": "dft", "known_error": "On alloys and other crystals with few anions or none in our tests, it missed measured formation enthalpies by 0.05 eV per atom and volumes by 1.5% on average. Its competing phases and elements may have used any of our builds. Put on one zero, their energies agreed within 0.13 meV per atom in nine of ten, but about one magnetic run in fifty ended in another state."}, "notes": ["A learned potential took the relaxation's first steps, and DFT finished it. No distortion of lower symmetry was looked for, except any that an order of spins or orbitals brings, so the crystal may be unstable against one.", "The hull is built from a list of measured and predicted phases of these elements, in the same method. Most of those were relaxed by a learned potential and then loosely by DFT, which in a few left the potential's cell as it was.", "In our tests the cohesive energies of 22 transition metals missed by 0.4 eV per atom on average, and a compound carries its elements' errors in proportion.", "The states at the Fermi level are averaged over about 0.1 eV.", "A label such as La1 counts that element's sites, in the structure's order.", "The formation energy is relative to double hcp La, fcc Cu and α-Ga.", "Our list of phases has no other structure of this formula, so none was compared."], "structure": {"cell": {"a": 4.496, "b": 10.74, "c": 14.85}, "sites": [["La", "4c", 0, 0.0905, 0.25], ["La", "8f", 0, 0.3944, 0.0987], ["Cu", "4c", 0, 0.7964, 0.25], ["Cu", "8f", 0, 0.1107, 0.0411], ["Ga", "8f", 0, 0.3064, 0.6008]], "relaxed_in": "r²SCAN", "before_relaxation": {"source": "a calculated one from the Alexandria database", "space_group": "Cmcm", "cell": {"a": 4.505, "b": 10.822, "c": 14.807}, "sites": [["La", "4c", 0, 0.0984, 0.25], ["La", "8f", 0, 0.3974, 0.1015], ["Cu", "4c", 0, 0.8045, 0.25], ["Cu", "8f", 0, 0.1105, 0.0398], ["Ga", "8f", 0, 0.3034, 0.5983]]}}, "values": {"formation_energy_eV_per_atom": -0.39, "energy_above_hull_meV_per_atom": 46, "cohesive_energy_eV_per_atom": 4.03, "band_gap_eV": 0.0, "states_at_fermi_level_per_eV_per_atom": 0.96, "unenhanced_sommerfeld_coefficient_mJ_per_K2_per_mol_of_atoms": 2.26, "density_g_per_cm3": 6.92, "volume_Å3_per_atom": 22.41, "magnetic_order": "none", "dimensions_of_bonding": 3, "is_polar": false, "nearest_neighbours_Å": {"Cu–Ga": 2.47, "La–Cu": 3.06}, "neighbours": {"La1": "5 Cu (2 at 3.11, 2 at 3.15 and 1 at 3.16 Å), 4 Ga at 3.34 Å and 6 La (4 at 3.81 and 2 at 3.96 Å)", "La2": "7 Cu at 3.06 to 3.35 Å, 4 Ga (3 at 3.11 and 1 at 3.21 Å) and 4 La (1 at 3.71, 2 at 3.81 and 1 at 3.96 Å)", "Cu1": "2 Ga at 2.47 Å (127° apart) and 7 La (2 at 3.15, 1 at 3.16 and 4 at 3.35 Å)", "Cu2": "3 Ga (2 at 2.58 and 1 at 2.98 Å), 1 Cu at 2.67 Å and 6 La at 3.06 to 3.34 Å", "Ga": "4 Cu (1 at 2.47, 2 at 2.58 and 1 at 2.98 Å) and 6 La (3 at 3.11, 1 at 3.21 and 2 at 3.34 Å)"}, "shortest_distances_of_other_pairs_Å": {"Ga–Ga": 3.94}, "lowest_mixture_of_other_formulas": [{"formula": "LaCu2", "space_group": "P6/mmm", "share_of_atoms": 0.562, "formation_energy_eV_per_atom": -0.195, "structure_is_from": "the Materials Project"}, {"formula": "La2Ga3", "space_group": "Cmcm", "share_of_atoms": 0.312, "formation_energy_eV_per_atom": -0.768, "structure_is_from": "Alexandria"}, {"formula": "LaGa", "space_group": "Cmcm", "share_of_atoms": 0.125, "formation_energy_eV_per_atom": -0.69, "structure_is_from": "the Materials Project"}], "energy_above_that_mixture_meV_per_atom": 46}, "notes_on_the_results": {"notes": ["The relaxed crystal is itself among the listed phases, one from Alexandria.", "No lower state came from starting with parallel or opposed spins."]}, "run_times": {"relaxation_and_ground_state": ["The learned potential PET-MAD, first guess at the structure, which DFT may not use (16 atoms): 15 s on 4 vCPUs (AMD EPYC).", "r²SCAN single point, 2 runs (16 atoms): 12 s (96 k-points, light settings) and 29 s (30 k-points, spin-polarised) on 4 vCPUs (AMD EPYC).", "r²SCAN single point, 9 runs: from 18 s (16 atoms, 96 k-points, spin-polarised, light settings) to 1.8 min (32 atoms, 48 k-points, spin-polarised, light settings) on 16 vCPUs, summing to 6.0 min.", "r²SCAN relaxation (16 atoms, 120 k-points, 7 steps): 45 s on 16 vCPUs (Intel Xeon).", "r²SCAN single point with band energies (16 atoms, 180 k-points, bands at 150 k-points): 27 s on 16 vCPUs (AMD EPYC).", "Together these used 2.0 vCPU-hours."]}}